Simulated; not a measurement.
{"series": "A film of a tetragonal (P4mm) perovskite-type crystal (001), 17 cation planes thick, ending in AO, at the polar bulk's lattice, between IrO₂-ended SrIrO₃(001) electrodes", "what_changes": "the film", "about": "These values are gathered from the members' own records, and the series may have further members that aren't given here. A pair of members is compared in the methods that have both. The methods disagree on it if two put it in opposite orders, each by more than any stated margin, and it's otherwise too close to tell if one is within that margin. Signs are counted likewise. A percentage is null where the mean size is within the margin. Agreement between methods doesn't show that they're right.", "quantities": [{"quantity": "the electron barrier at the top electrode, with the polarisation pointing towards it, with HSE06's band edges, in eV", "methods_and_checks": ["Each is a shorted, periodic stack at 0 K, relaxed in r²SCAN+rVV10 in VASP from one domain, with interfaces that the learned potential PET-MAD proposed. The other methods are single points on that structure. The electrodes are strained onto the film, by amounts and in cells that can differ between members. An alloy is one ordered arrangement. A stack with an electrode of pure Fe, Co or Ni has collinear spin, and any other has no spin, even if it's magnetic. A barrier is the distance from the Fermi level to the film's band edge, extrapolated to its outermost cations along the straight line of the electrostatic potential at its middle's atoms, whose slope is the field. In a polar (001) fluorite that line is fitted with a tail from each face, which falls to 31% a plane, so its field is the one that the middle would have without the faces' distortions. The values with HSE06's edges are r²SCAN+rVV10's, moved by HSE06's shift of the edge in the film's bulk, so for one bulk their changes are r²SCAN+rVV10's own. These ideal interfaces miss our marks against measured ones, which are rough, oxidised and full of defects. Our 52 barriers with HSE06's edges are a mean of 0.6 eV (28%) off, counting three that we couldn't calculate as wholly wrong, and their changes between electrodes 0.47 eV (94%), with 71% of signs right. In GaN the Fermi level always came out too near the valence band, by up to 1.2 eV. In our own tests, HSE06 in the whole stack differed from its edges alone by a mean of 0.15 eV, and by up to 0.7 (25%). An electrode twice as thick moved two stacks' barriers by up to 0.07 eV (3%), and Quantum ESPRESSO matched VASP's PBEsol barriers to a mean of 0.01 eV (under 1%). Faces of nearly the same energy can have very different barriers, and the search can miss a lower one. Between HfO₂, Hf₀.₅Zr₀.₅O₂ and ZrO₂ on one electrode, beyond the usual shift between those films, 30% of the barriers differed by over 0.25 eV (14% of their mean), and the worst by 2.5 eV, which can reverse the change on switching. So such a difference may come from the face that was found, and not from the film or electrode."], "members": [{"member": "BaTiO₃", "note": "Its cell has 16 Å², with an electrode strained by up to 0%. It has doubts on spin and carriers that may spill into the film in r²SCAN+rVV10.", "HSE06's edges on r²SCAN+rVV10's line-up": 0.58}, {"member": "KNbO₃", "note": "Its cell has 16 Å², with an electrode strained by up to 0%. It has doubts on spin and a band edge that may pin a lower method.", "HSE06's edges on r²SCAN+rVV10's line-up": 0.64}, {"member": "PbTiO₃", "note": "Its cell has 15 Å², with an electrode strained by up to 2%. It has doubts on spin and carriers that may spill into the film in r²SCAN+rVV10.", "HSE06's edges on r²SCAN+rVV10's line-up": 0.67}, {"member": "PbZr₀.₅Ti₀.₅O₃", "note": "Its cell has 32 Å², with an electrode strained by up to 1%. Symmetry holds its faces, which may be at a saddle point. It has doubts on spin.", "HSE06's edges on r²SCAN+rVV10's line-up": 1.12}]}, {"quantity": "the electron barrier at the top electrode, with the polarisation pointing towards it, in eV", "methods_and_checks": ["Each is a shorted, periodic stack at 0 K, relaxed in r²SCAN+rVV10 in VASP from one domain, with interfaces that the learned potential PET-MAD proposed. The other methods are single points on that structure. The electrodes are strained onto the film, by amounts and in cells that can differ between members. An alloy is one ordered arrangement. A stack with an electrode of pure Fe, Co or Ni has collinear spin, and any other has no spin, even if it's magnetic. A barrier is the distance from the Fermi level to the film's band edge, extrapolated to its outermost cations along the straight line of the electrostatic potential at its middle's atoms, whose slope is the field. In a polar (001) fluorite that line is fitted with a tail from each face, which falls to 31% a plane, so its field is the one that the middle would have without the faces' distortions. These ideal interfaces miss our marks against measured ones, which are rough, oxidised and full of defects. Our 52 barriers with HSE06's edges are a mean of 0.6 eV (28%) off, counting three that we couldn't calculate as wholly wrong, and their changes between electrodes 0.47 eV (94%), with 71% of signs right. In GaN the Fermi level always came out too near the valence band, by up to 1.2 eV. In our own tests, HSE06 in the whole stack differed from its edges alone by a mean of 0.15 eV, and by up to 0.7 (25%). An electrode twice as thick moved two stacks' barriers by up to 0.07 eV (3%), and Quantum ESPRESSO matched VASP's PBEsol barriers to a mean of 0.01 eV (under 1%). Faces of nearly the same energy can have very different barriers, and the search can miss a lower one. Between HfO₂, Hf₀.₅Zr₀.₅O₂ and ZrO₂ on one electrode, beyond the usual shift between those films, 30% of the barriers differed by over 0.25 eV (14% of their mean), and the worst by 2.5 eV, which can reverse the change on switching. So such a difference may come from the face that was found, and not from the film or electrode."], "members": [{"member": "BaTiO₃", "note": "Its cell has 16 Å², with an electrode strained by up to 0%. It has doubts on spin and carriers that may spill into the film in r²SCAN+rVV10.", "r²SCAN+rVV10": 0.19, "PBEsol": -0.03, "LDA": -0.06, "RPBE": 0.01, "TASK": 0.32}, {"member": "KNbO₃", "note": "Its cell has 16 Å², with an electrode strained by up to 0%. It has doubts on spin and a band edge that may pin a lower method.", "r²SCAN+rVV10": 0.42, "PBEsol": 0.12, "LDA": 0.11, "RPBE": 0.18, "TASK": 0.63}, {"member": "PbTiO₃", "note": "Its cell has 15 Å², with an electrode strained by up to 2%. It has doubts on spin and carriers that may spill into the film in r²SCAN+rVV10.", "r²SCAN+rVV10": 0.15, "PBEsol": -0.07, "LDA": -0.11, "RPBE": -0.04, "TASK": 0.31}, {"member": "PbZr₀.₅Ti₀.₅O₃", "note": "Its cell has 32 Å², with an electrode strained by up to 1%. Symmetry holds its faces, which may be at a saddle point. It has doubts on spin.", "r²SCAN+rVV10": 0.81, "PBEsol": 0.5, "LDA": 0.44, "RPBE": 0.54, "TASK": 1.04}], "agreement": {"margin": 0.05, "all methods": {"on_each_member's_sign": {"agree": 2, "disagree": 2}, "on_each_pair's_order": {"agree": 5, "disagree": 0, "too_close_to_tell": 1}}, "PBEsol against r²SCAN+rVV10": {"on_each_member's_sign": {"agree": 2, "disagree": 1, "too_close_to_tell": 1}, "on_each_pair's_order": {"agree": 5, "disagree": 0, "too_close_to_tell": 1}, "mean_difference": -0.263, "mean_absolute_difference_as_percent_of_the_mean_size": 66.9, "mean_absolute_difference_in_changes_between_members_as_percent_of_their_mean_size": 15.8}, "LDA against r²SCAN+rVV10": {"on_each_member's_sign": {"agree": 2, "disagree": 2}, "on_each_pair's_order": {"agree": 5, "disagree": 0, "too_close_to_tell": 1}, "mean_difference": -0.297, "mean_absolute_difference_as_percent_of_the_mean_size": 75.8, "mean_absolute_difference_in_changes_between_members_as_percent_of_their_mean_size": 18.6}, "RPBE against r²SCAN+rVV10": {"on_each_member's_sign": {"agree": 2, "disagree": 0, "too_close_to_tell": 2}, "on_each_pair's_order": {"agree": 5, "disagree": 0, "too_close_to_tell": 1}, "mean_difference": -0.22, "mean_absolute_difference_as_percent_of_the_mean_size": 56.1, "mean_absolute_difference_in_changes_between_members_as_percent_of_their_mean_size": 14.5}, "TASK against r²SCAN+rVV10": {"on_each_member's_sign": {"agree": 4, "disagree": 0}, "on_each_pair's_order": {"agree": 5, "disagree": 0, "too_close_to_tell": 1}, "mean_difference": 0.182, "mean_absolute_difference_as_percent_of_the_mean_size": 46.5, "mean_absolute_difference_in_changes_between_members_as_percent_of_their_mean_size": 15.8}}}, {"quantity": "the electron barrier at the top electrode, with the polarisation pointing away from it, with HSE06's band edges, in eV", "methods_and_checks": ["Each is a shorted, periodic stack at 0 K, relaxed in r²SCAN+rVV10 in VASP from one domain, with interfaces that the learned potential PET-MAD proposed. The other methods are single points on that structure. The electrodes are strained onto the film, by amounts and in cells that can differ between members. An alloy is one ordered arrangement. A stack with an electrode of pure Fe, Co or Ni has collinear spin, and any other has no spin, even if it's magnetic. A barrier is the distance from the Fermi level to the film's band edge, extrapolated to its outermost cations along the straight line of the electrostatic potential at its middle's atoms, whose slope is the field. In a polar (001) fluorite that line is fitted with a tail from each face, which falls to 31% a plane, so its field is the one that the middle would have without the faces' distortions. The values with HSE06's edges are r²SCAN+rVV10's, moved by HSE06's shift of the edge in the film's bulk, so for one bulk their changes are r²SCAN+rVV10's own. These ideal interfaces miss our marks against measured ones, which are rough, oxidised and full of defects. Our 52 barriers with HSE06's edges are a mean of 0.6 eV (28%) off, counting three that we couldn't calculate as wholly wrong, and their changes between electrodes 0.47 eV (94%), with 71% of signs right. In GaN the Fermi level always came out too near the valence band, by up to 1.2 eV. In our own tests, HSE06 in the whole stack differed from its edges alone by a mean of 0.15 eV, and by up to 0.7 (25%). An electrode twice as thick moved two stacks' barriers by up to 0.07 eV (3%), and Quantum ESPRESSO matched VASP's PBEsol barriers to a mean of 0.01 eV (under 1%). Faces of nearly the same energy can have very different barriers, and the search can miss a lower one. Between HfO₂, Hf₀.₅Zr₀.₅O₂ and ZrO₂ on one electrode, beyond the usual shift between those films, 30% of the barriers differed by over 0.25 eV (14% of their mean), and the worst by 2.5 eV, which can reverse the change on switching. So such a difference may come from the face that was found, and not from the film or electrode."], "members": [{"member": "BaTiO₃", "note": "Its cell has 16 Å², with an electrode strained by up to 0%. It has doubts on spin and carriers that may spill into the film in r²SCAN+rVV10.", "HSE06's edges on r²SCAN+rVV10's line-up": 1.37}, {"member": "KNbO₃", "note": "Its cell has 16 Å², with an electrode strained by up to 0%. It has doubts on spin and a band edge that may pin a lower method.", "HSE06's edges on r²SCAN+rVV10's line-up": 1.53}, {"member": "PbTiO₃", "note": "Its cell has 15 Å², with an electrode strained by up to 2%. It has doubts on spin and carriers that may spill into the film in r²SCAN+rVV10.", "HSE06's edges on r²SCAN+rVV10's line-up": 1.77}, {"member": "PbZr₀.₅Ti₀.₅O₃", "note": "Its cell has 32 Å², with an electrode strained by up to 1%. Symmetry holds its faces, which may be at a saddle point. It has doubts on spin.", "HSE06's edges on r²SCAN+rVV10's line-up": 2.32}]}, {"quantity": "the electron barrier at the top electrode, with the polarisation pointing away from it, in eV", "methods_and_checks": ["Each is a shorted, periodic stack at 0 K, relaxed in r²SCAN+rVV10 in VASP from one domain, with interfaces that the learned potential PET-MAD proposed. The other methods are single points on that structure. The electrodes are strained onto the film, by amounts and in cells that can differ between members. An alloy is one ordered arrangement. A stack with an electrode of pure Fe, Co or Ni has collinear spin, and any other has no spin, even if it's magnetic. A barrier is the distance from the Fermi level to the film's band edge, extrapolated to its outermost cations along the straight line of the electrostatic potential at its middle's atoms, whose slope is the field. In a polar (001) fluorite that line is fitted with a tail from each face, which falls to 31% a plane, so its field is the one that the middle would have without the faces' distortions. These ideal interfaces miss our marks against measured ones, which are rough, oxidised and full of defects. Our 52 barriers with HSE06's edges are a mean of 0.6 eV (28%) off, counting three that we couldn't calculate as wholly wrong, and their changes between electrodes 0.47 eV (94%), with 71% of signs right. In GaN the Fermi level always came out too near the valence band, by up to 1.2 eV. In our own tests, HSE06 in the whole stack differed from its edges alone by a mean of 0.15 eV, and by up to 0.7 (25%). An electrode twice as thick moved two stacks' barriers by up to 0.07 eV (3%), and Quantum ESPRESSO matched VASP's PBEsol barriers to a mean of 0.01 eV (under 1%). Faces of nearly the same energy can have very different barriers, and the search can miss a lower one. Between HfO₂, Hf₀.₅Zr₀.₅O₂ and ZrO₂ on one electrode, beyond the usual shift between those films, 30% of the barriers differed by over 0.25 eV (14% of their mean), and the worst by 2.5 eV, which can reverse the change on switching. So such a difference may come from the face that was found, and not from the film or electrode."], "members": [{"member": "BaTiO₃", "note": "Its cell has 16 Å², with an electrode strained by up to 0%. It has doubts on spin and carriers that may spill into the film in r²SCAN+rVV10.", "r²SCAN+rVV10": 0.98, "PBEsol": 0.67, "LDA": 0.63, "RPBE": 0.74, "TASK": 1.22}, {"member": "KNbO₃", "note": "Its cell has 16 Å², with an electrode strained by up to 0%. It has doubts on spin and a band edge that may pin a lower method.", "r²SCAN+rVV10": 1.3, "PBEsol": 0.97, "LDA": 0.94, "RPBE": 1.04, "TASK": 1.64}, {"member": "PbTiO₃", "note": "Its cell has 15 Å², with an electrode strained by up to 2%. It has doubts on spin and carriers that may spill into the film in r²SCAN+rVV10.", "r²SCAN+rVV10": 1.25, "PBEsol": 0.9, "LDA": 0.85, "RPBE": 0.98, "TASK": 1.55}, {"member": "PbZr₀.₅Ti₀.₅O₃", "note": "Its cell has 32 Å², with an electrode strained by up to 1%. Symmetry holds its faces, which may be at a saddle point. It has doubts on spin.", "r²SCAN+rVV10": 2.02, "PBEsol": 1.6, "LDA": 1.54, "RPBE": 1.69, "TASK": 2.42}], "agreement": {"margin": 0.05, "all methods": {"on_each_member's_sign": {"agree": 4, "disagree": 0}, "on_each_pair's_order": {"agree": 5, "disagree": 0, "too_close_to_tell": 1}}, "PBEsol against r²SCAN+rVV10": {"on_each_member's_sign": {"agree": 4, "disagree": 0}, "on_each_pair's_order": {"agree": 5, "disagree": 0, "too_close_to_tell": 1}, "mean_difference": -0.352, "mean_absolute_difference_as_percent_of_the_mean_size": 25.4, "mean_absolute_difference_in_changes_between_members_as_percent_of_their_mean_size": 11.0}, "LDA against r²SCAN+rVV10": {"on_each_member's_sign": {"agree": 4, "disagree": 0}, "on_each_pair's_order": {"agree": 5, "disagree": 0, "too_close_to_tell": 1}, "mean_difference": -0.398, "mean_absolute_difference_as_percent_of_the_mean_size": 28.6, "mean_absolute_difference_in_changes_between_members_as_percent_of_their_mean_size": 13.6}, "RPBE against r²SCAN+rVV10": {"on_each_member's_sign": {"agree": 4, "disagree": 0}, "on_each_pair's_order": {"agree": 5, "disagree": 0, "too_close_to_tell": 1}, "mean_difference": -0.275, "mean_absolute_difference_as_percent_of_the_mean_size": 19.8, "mean_absolute_difference_in_changes_between_members_as_percent_of_their_mean_size": 8.8}, "TASK against r²SCAN+rVV10": {"on_each_member's_sign": {"agree": 4, "disagree": 0}, "on_each_pair's_order": {"agree": 5, "disagree": 0, "too_close_to_tell": 1}, "mean_difference": 0.32, "mean_absolute_difference_as_percent_of_the_mean_size": 23.1, "mean_absolute_difference_in_changes_between_members_as_percent_of_their_mean_size": 16.4}}}, {"quantity": "the upward polarisation in the film's middle, as a share of the bulk's at the same strain, after relaxing from the upward state", "methods_and_checks": ["Each is a shorted, periodic stack at 0 K, relaxed in r²SCAN+rVV10 in VASP from one domain, with interfaces that the learned potential PET-MAD proposed. The other methods are single points on that structure. The electrodes are strained onto the film, by amounts and in cells that can differ between members. An alloy is one ordered arrangement. A stack with an electrode of pure Fe, Co or Ni has collinear spin, and any other has no spin, even if it's magnetic. The barriers' changes on switching also miss our mark. Eight are a mean of 0.7 eV (130%) from measured ones, which is worse than guessing no change. SrRuO₃'s screening length on BaTiO₃ is 2.1 and 3.4 times two measured ones. An electrode twice as thick moved two stacks' changes by 0.05 eV (14 and 10%). Faces of nearly the same energy can have very different barriers, and the search can miss a lower one. Between HfO₂, Hf₀.₅Zr₀.₅O₂ and ZrO₂ on one electrode, beyond the usual shift between those films, 30% of the barriers differed by over 0.25 eV (14% of their mean), and the worst by 2.5 eV, which can reverse the change on switching. So such a difference may come from the face that was found, and not from the film or electrode."], "members": [{"member": "BaTiO₃", "note": "Its cell has 16 Å², with an electrode strained by up to 0%. It has doubts on spin and carriers that may spill into the film in r²SCAN+rVV10.", "r²SCAN+rVV10": 0.54}, {"member": "KNbO₃", "note": "Its cell has 16 Å², with an electrode strained by up to 0%. It has doubts on spin and a band edge that may pin a lower method.", "r²SCAN+rVV10": 0.55}, {"member": "PbTiO₃", "note": "Its cell has 15 Å², with an electrode strained by up to 2%. It has doubts on spin and carriers that may spill into the film in r²SCAN+rVV10.", "r²SCAN+rVV10": 0.82}, {"member": "PbZr₀.₅Ti₀.₅O₃", "note": "Its cell has 32 Å², with an electrode strained by up to 1%. Symmetry holds its faces, which may be at a saddle point. It has doubts on spin.", "r²SCAN+rVV10": 0.9}]}, {"quantity": "the top electrode's electron barrier with the polarisation pointing away from it, less that with it pointing towards it, in eV", "methods_and_checks": ["Each is a shorted, periodic stack at 0 K, relaxed in r²SCAN+rVV10 in VASP from one domain, with interfaces that the learned potential PET-MAD proposed. The other methods are single points on that structure. The electrodes are strained onto the film, by amounts and in cells that can differ between members. An alloy is one ordered arrangement. A stack with an electrode of pure Fe, Co or Ni has collinear spin, and any other has no spin, even if it's magnetic. A barrier is the distance from the Fermi level to the film's band edge, extrapolated to its outermost cations along the straight line of the electrostatic potential at its middle's atoms, whose slope is the field. In a polar (001) fluorite that line is fitted with a tail from each face, which falls to 31% a plane, so its field is the one that the middle would have without the faces' distortions. A cubic electrode on a perovskite starts from one registry in both polarities, and otherwise each polarity has its own lowest interfaces. A change in their bonding can outweigh the imperfect screening, and reverse the sign. The barriers' changes on switching also miss our mark. Eight are a mean of 0.7 eV (130%) from measured ones, which is worse than guessing no change. SrRuO₃'s screening length on BaTiO₃ is 2.1 and 3.4 times two measured ones. An electrode twice as thick moved two stacks' changes by 0.05 eV (14 and 10%). Faces of nearly the same energy can have very different barriers, and the search can miss a lower one. Between HfO₂, Hf₀.₅Zr₀.₅O₂ and ZrO₂ on one electrode, beyond the usual shift between those films, 30% of the barriers differed by over 0.25 eV (14% of their mean), and the worst by 2.5 eV, which can reverse the change on switching. So such a difference may come from the face that was found, and not from the film or electrode."], "members": [{"member": "BaTiO₃", "note": "Its cell has 16 Å², with an electrode strained by up to 0%. It has doubts on spin and carriers that may spill into the film in r²SCAN+rVV10.", "r²SCAN+rVV10": 0.79, "PBEsol": 0.7, "LDA": 0.69, "RPBE": 0.72, "TASK": 0.89}, {"member": "KNbO₃", "note": "Its cell has 16 Å², with an electrode strained by up to 0%. It has doubts on spin and a band edge that may pin a lower method.", "r²SCAN+rVV10": 0.89, "PBEsol": 0.84, "LDA": 0.83, "RPBE": 0.85, "TASK": 1.0}, {"member": "PbTiO₃", "note": "Its cell has 15 Å², with an electrode strained by up to 2%. It has doubts on spin and carriers that may spill into the film in r²SCAN+rVV10.", "r²SCAN+rVV10": 1.1, "PBEsol": 0.97, "LDA": 0.95, "RPBE": 1.02, "TASK": 1.24}, {"member": "PbZr₀.₅Ti₀.₅O₃", "note": "Its cell has 32 Å², with an electrode strained by up to 1%. Symmetry holds its faces, which may be at a saddle point. It has doubts on spin.", "r²SCAN+rVV10": 1.21, "PBEsol": 1.1, "LDA": 1.1, "RPBE": 1.15, "TASK": 1.38}], "agreement": {"margin": 0.05, "all methods": {"on_each_member's_sign": {"agree": 4, "disagree": 0}, "on_each_pair's_order": {"agree": 6, "disagree": 0}}, "PBEsol against r²SCAN+rVV10": {"on_each_member's_sign": {"agree": 4, "disagree": 0}, "on_each_pair's_order": {"agree": 6, "disagree": 0}, "mean_difference": -0.095, "mean_absolute_difference_as_percent_of_the_mean_size": 9.5, "mean_absolute_difference_in_changes_between_members_as_percent_of_their_mean_size": 17.7}, "LDA against r²SCAN+rVV10": {"on_each_member's_sign": {"agree": 4, "disagree": 0}, "on_each_pair's_order": {"agree": 6, "disagree": 0}, "mean_difference": -0.105, "mean_absolute_difference_as_percent_of_the_mean_size": 10.5, "mean_absolute_difference_in_changes_between_members_as_percent_of_their_mean_size": 19.0}, "RPBE against r²SCAN+rVV10": {"on_each_member's_sign": {"agree": 4, "disagree": 0}, "on_each_pair's_order": {"agree": 6, "disagree": 0}, "mean_difference": -0.0625, "mean_absolute_difference_as_percent_of_the_mean_size": 6.3, "mean_absolute_difference_in_changes_between_members_as_percent_of_their_mean_size": 8.8}, "TASK against r²SCAN+rVV10": {"on_each_member's_sign": {"agree": 4, "disagree": 0}, "on_each_pair's_order": {"agree": 6, "disagree": 0}, "mean_difference": 0.13, "mean_absolute_difference_as_percent_of_the_mean_size": 13.0, "mean_absolute_difference_in_changes_between_members_as_percent_of_their_mean_size": 16.3}}}, {"quantity": "the top electrode's effective screening length, in Å", "methods_and_checks": ["Each is a shorted, periodic stack at 0 K, relaxed in r²SCAN+rVV10 in VASP from one domain, with interfaces that the learned potential PET-MAD proposed. The other methods are single points on that structure. The electrodes are strained onto the film, by amounts and in cells that can differ between members. An alloy is one ordered arrangement. A stack with an electrode of pure Fe, Co or Ni has collinear spin, and any other has no spin, even if it's magnetic. A barrier is the distance from the Fermi level to the film's band edge, extrapolated to its outermost cations along the straight line of the electrostatic potential at its middle's atoms, whose slope is the field. In a polar (001) fluorite that line is fitted with a tail from each face, which falls to 31% a plane, so its field is the one that the middle would have without the faces' distortions. The effective screening length is ε₀ times the barrier's change on switching, over the displacement field's. A cubic electrode on a perovskite starts from one registry in both polarities, and otherwise each polarity has its own lowest interfaces. A change in their bonding can outweigh the imperfect screening, and reverse the sign. The barriers' changes on switching also miss our mark. Eight are a mean of 0.7 eV (130%) from measured ones, which is worse than guessing no change. SrRuO₃'s screening length on BaTiO₃ is 2.1 and 3.4 times two measured ones. An electrode twice as thick moved two stacks' changes by 0.05 eV (14 and 10%). Faces of nearly the same energy can have very different barriers, and the search can miss a lower one. Between HfO₂, Hf₀.₅Zr₀.₅O₂ and ZrO₂ on one electrode, beyond the usual shift between those films, 30% of the barriers differed by over 0.25 eV (14% of their mean), and the worst by 2.5 eV, which can reverse the change on switching. So such a difference may come from the face that was found, and not from the film or electrode."], "members": [{"member": "BaTiO₃", "note": "Its cell has 16 Å², with an electrode strained by up to 0%. It has doubts on spin and carriers that may spill into the film in r²SCAN+rVV10.", "r²SCAN+rVV10": 0.202}, {"member": "KNbO₃", "note": "Its cell has 16 Å², with an electrode strained by up to 0%. It has doubts on spin and a band edge that may pin a lower method.", "r²SCAN+rVV10": 0.2}, {"member": "PbTiO₃", "note": "Its cell has 15 Å², with an electrode strained by up to 2%. It has doubts on spin and carriers that may spill into the film in r²SCAN+rVV10.", "r²SCAN+rVV10": 0.066}, {"member": "PbZr₀.₅Ti₀.₅O₃", "note": "Its cell has 32 Å², with an electrode strained by up to 1%. Symmetry holds its faces, which may be at a saddle point. It has doubts on spin.", "r²SCAN+rVV10": 0.072}]}, {"quantity": "the field along the polarisation, in MV/cm", "methods_and_checks": ["Each is a shorted, periodic stack at 0 K, relaxed in r²SCAN+rVV10 in VASP from one domain, with interfaces that the learned potential PET-MAD proposed. The other methods are single points on that structure. The electrodes are strained onto the film, by amounts and in cells that can differ between members. An alloy is one ordered arrangement. A stack with an electrode of pure Fe, Co or Ni has collinear spin, and any other has no spin, even if it's magnetic. A barrier is the distance from the Fermi level to the film's band edge, extrapolated to its outermost cations along the straight line of the electrostatic potential at its middle's atoms, whose slope is the field. In a polar (001) fluorite that line is fitted with a tail from each face, which falls to 31% a plane, so its field is the one that the middle would have without the faces' distortions. A cubic electrode on a perovskite starts from one registry in both polarities, and otherwise each polarity has its own lowest interfaces. A change in their bonding can outweigh the imperfect screening, and reverse the sign. The barriers' changes on switching also miss our mark. Eight are a mean of 0.7 eV (130%) from measured ones, which is worse than guessing no change. SrRuO₃'s screening length on BaTiO₃ is 2.1 and 3.4 times two measured ones. An electrode twice as thick moved two stacks' changes by 0.05 eV (14 and 10%). Faces of nearly the same energy can have very different barriers, and the search can miss a lower one. Between HfO₂, Hf₀.₅Zr₀.₅O₂ and ZrO₂ on one electrode, beyond the usual shift between those films, 30% of the barriers differed by over 0.25 eV (14% of their mean), and the worst by 2.5 eV, which can reverse the change on switching. So such a difference may come from the face that was found, and not from the film or electrode."], "members": [{"member": "BaTiO₃", "note": "Its cell has 16 Å², with an electrode strained by up to 0%. It has doubts on spin and carriers that may spill into the film in r²SCAN+rVV10.", "r²SCAN+rVV10": -2.46, "PBEsol": -2.18, "LDA": -2.15, "RPBE": -2.25, "TASK": -2.78}, {"member": "KNbO₃", "note": "Its cell has 16 Å², with an electrode strained by up to 0%. It has doubts on spin and a band edge that may pin a lower method.", "r²SCAN+rVV10": -2.76, "PBEsol": -2.63, "LDA": -2.58, "RPBE": -2.66, "TASK": -3.12}, {"member": "PbTiO₃", "note": "Its cell has 15 Å², with an electrode strained by up to 2%. It has doubts on spin and carriers that may spill into the film in r²SCAN+rVV10.", "r²SCAN+rVV10": -3.36, "PBEsol": -2.98, "LDA": -2.91, "RPBE": -3.13, "TASK": -3.79}, {"member": "PbZr₀.₅Ti₀.₅O₃", "note": "Its cell has 32 Å², with an electrode strained by up to 1%. Symmetry holds its faces, which may be at a saddle point. It has doubts on spin.", "r²SCAN+rVV10": -3.58, "PBEsol": -3.26, "LDA": -3.27, "RPBE": -3.41, "TASK": -4.09}], "agreement": {"margin": 0.3, "all methods": {"on_each_member's_sign": {"agree": 4, "disagree": 0}, "on_each_pair's_order": {"agree": 4, "disagree": 0, "too_close_to_tell": 2}}, "PBEsol against r²SCAN+rVV10": {"on_each_member's_sign": {"agree": 4, "disagree": 0}, "on_each_pair's_order": {"agree": 4, "disagree": 0, "too_close_to_tell": 2}, "mean_difference": 0.277, "mean_absolute_difference_as_percent_of_the_mean_size": 9.1, "mean_absolute_difference_in_changes_between_members_as_percent_of_their_mean_size": 19.9}, "LDA against r²SCAN+rVV10": {"on_each_member's_sign": {"agree": 4, "disagree": 0}, "on_each_pair's_order": {"agree": 4, "disagree": 0, "too_close_to_tell": 2}, "mean_difference": 0.312, "mean_absolute_difference_as_percent_of_the_mean_size": 10.3, "mean_absolute_difference_in_changes_between_members_as_percent_of_their_mean_size": 20.5}, "RPBE against r²SCAN+rVV10": {"on_each_member's_sign": {"agree": 4, "disagree": 0}, "on_each_pair's_order": {"agree": 4, "disagree": 0, "too_close_to_tell": 2}, "mean_difference": 0.177, "mean_absolute_difference_as_percent_of_the_mean_size": 5.8, "mean_absolute_difference_in_changes_between_members_as_percent_of_their_mean_size": 10.9}, "TASK against r²SCAN+rVV10": {"on_each_member's_sign": {"agree": 4, "disagree": 0}, "on_each_pair's_order": {"agree": 4, "disagree": 0, "too_close_to_tell": 2}, "mean_difference": -0.405, "mean_absolute_difference_as_percent_of_the_mean_size": 13.3, "mean_absolute_difference_in_changes_between_members_as_percent_of_their_mean_size": 16.2}}}]}